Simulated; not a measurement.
{"formula": "V3Ge", "space_group": "Pm-3n", "property": "barrier to an atom's migration", "of": {"atom": "V", "mechanism": "interstitial", "path": "the easiest"}, "method": {"name": "r²SCAN in a supercell, on paths from nudged elastic bands in the learned potential PET-OMat", "program": "The DFT code, with UPET 0.3.1 and ASE 3.30 for the paths", "known_error": "For self-interstitials in our tests, plain r²SCAN was within 0.06 eV of the measured barrier in four pure metals, and 0.8 eV above it in platinum."}, "notes": ["The barrier is the least energy, above the lowest form of one isolated interstitial, at which the hops that were found join into an endless path. The energy to make the interstitial, its binding to other defects, and zero-point motion are left out.", "The supercell has 64 atoms and repeats every 9.5 Å, with the crystal's lattice held. The interstitial is neutral, since the crystal is a metal.", "The potential's own figures, the hops' lengths and the size corrections come from structures that the learned potential PET-OMat relaxed and DFT didn't. The potential was trained on PBE.", "Each energy has its own size correction, for the strain between the defect and its periodic copies, which the potential finds in a cell of 256 atoms.", "PET-OMat takes no spins as input, and learned mostly from parallel ones.", "The search follows a limited number of forms and hops, and can miss a lower path.", "Fixed settings of the search for hops, unless a run says otherwise: BFGS relaxes the defect's forms to 0.015 eV/Å or for 150 steps, whichever comes first. Each hop is first relaxed halfway along, in up to 5 of the roomiest ways past the atoms in between. Only hops that may bear on a barrier, and a few more, get a band, by one of those ways. Another way gets one only if its middle lies below that band's top, so a lower way can be missed. A band starts with 5 to 9 images between its ends, and has springs of 1 eV/Å² and the improved tangent. FIRE moves it to 0.3 eV/Å or for 25 steps, and then, with its top image climbing and looser limits for the others, to 0.04 eV/Å or for 80 steps. A band that passes a resting place is split there. A top image that hasn't settled is then moved on its own, by BFGS. A hop is given up if its ends relax to other places, if over 0.12 eV/Å is left on its top image, or if an atom jumps over 2.2 Å between images. In a larger cell BFGS relaxes each form and saddle to 0.01 eV/Å or for 110 steps, with a saddle kept from moving along its unstable mode, or along its band if none is found. It counts as lost there if its fastest atom's distance to one of its 4 nearest neighbours changes by over 0.3 Å. Any band still running 120 minutes into the search is stopped, and so is any relaxation at 180 minutes.", "Fixed settings of the denser bands in PET-OMat: up to 12 hops that still have no saddle, and may decide the easiest path or the barrier that was asked for, get such bands from two starts, and keep the lower. Those have 7 to 35 images between their ends, whatever number the run has set, and springs of 5 eV/Å². FIRE moves them whole for up to 250 steps, and only then do their top images climb, by BFGS. They are given up 220 minutes into the search, and in this potential the search's other two limits on time are 180 minutes longer than usual.", "Fixed settings of DFT's correction of a hop: it takes up to 10 quasi-Newton steps, which start from the potential's force constants and move no atom over 0.2 Å. They end once the next is predicted to change the energy by under 0.02 eV, or 0.06 after the last that is allowed, and that change is added. A saddle whose first forces reach 0.15 eV/Å (rms) is also tested by a step off it, if any step is left."], "caution": "The crystal's structure or ground state is in some doubt; see the notes after the results.", "values": {"barrier_eV": 0.07, "path_crosses_the_crystal": "in all three directions", "hops_calculated_in_DFT": [{"between": "form A and form B", "atoms_move_by_Å": [0.97, 0.77], "saddle_above_the_lowest_form_eV": 0.07}], "energy_above_the_lowest_form_eV": {"form A": 0.0, "form B": 0.07}, "size_correction_in_the_barrier_eV": -0.01, "by_the_learned_potential_alone": {"barrier_eV": 0.09, "energies_along_the_limiting_hop_without_size_correction_eV": [0.0, 0.05, 0.09, 0.09, 0.09, 0.08, 0.08], "limiting_hop_bows_by_Å": 0.0}}, "structure": {"cell": {"a": 4.736}, "sites": [["V", "6c", 0.25, 0, 0.5], ["Ge", "2a", 0, 0, 0]], "relaxed_in": "r²SCAN", "starting_structure": "a measured one from the Crystallography Open Database"}, "ground_state": {"method": "r²SCAN", "program": "dft", "energy_above_hull_meV_per_atom": 0, "magnetic_order": "ferromagnetic", "kind_of_order_is_decided_in_this_method": false}, "notes_on_the_results": {"notes": ["As the potential relaxes it, without DFT, the interstitial can rest in several forms. Form A is a pair of V atoms 1.95 Å apart, in place of one on a site of V. Form B, which is 0.07 eV higher, is at (0.21, 0.21, 0.21), with 3 V at 2.20 Å and 2 Ge at 2.28 to 2.49 Å. Form C, which is 0.35 eV higher, is at (0.00, 0.21, 0.31), with 3 V at 2.02 to 2.17 Å and 1 Ge at 2.28 Å.", "The limiting hop runs uphill nearly all the way, so the barrier is the interstitial's own energy at its upper end, from which it has next to no barrier against falling back. As the potential relaxes it, form B has equivalent places 0.7 Å apart, which the search counts as one. No saddle was sought for the step between them, so if the path needs that step, the barrier may be higher.", "Where the potential has the limiting hop's saddle, the V that moves farthest has 3 V at 2.10 to 2.42 Å and 2 Ge at 2.45 Å (of the other atoms the nearest is V, at 2.46 Å).", "The interstitial and the saddle were both started with a spin, and ended with none.", "On the potential's interstitial and saddle, r²SCAN found forces of 0.12 eV/Å (rms). Relaxing them in r²SCAN moved atoms by up to 0.08 Å. That took 1 step for the interstitial and 1 step for the saddle.", "Of 5 candidate hops, the potential has a finished band for 2. The search dropped 2 of the 5 beforehand, for lying over about 5 eV halfway or for sliding to another resting place. Those with no finished band include one from form B to form C, of 1.11 Å along ⟨210⟩, whose roughly relaxed middle lies at 0.38 eV (though its saddle is probably over 0.59).", "In the supercell the potential has 0.09 eV for the saddle that limits its own easiest path, and on the same structures, with no atom moved, a second potential, MACE-MPA-0, has 0.03 eV.", "The remaining notes are on the crystal's structure and ground state.", "The magnetic order is undecided, since the lowest states are too close to rank with confidence. DFT often gives a metal weak moments that the real one lacks, so this one's may not be real."]}, "run_times": {"this_property": ["The learned potential PET-OMat, relaxations and nudged elastic bands for an interstitial's hops, then single points of the smaller cell in MACE-MPA-0 (65 atoms, at least 2 paths, minima and saddles relaxed again with 257 atoms): 5.0 min on 16 vCPUs (Intel Xeon).", "The learned potential PET-OMat, finite-difference Hessian to precondition DFT's steps, 3 runs (65 atoms): 61 to 69 s each on 4 vCPUs (AMD EPYC), summing to 3.2 min.", "r²SCAN single point, 12 runs (65 atoms, 54 k-points, spin-polarised): 2.9 to 13 min each on 16 vCPUs, summing to 94 min.", "Together these used 27 vCPU-hours."]}}